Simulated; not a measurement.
{"formula": "AgFe(SeO4)2", "space_group": "C2/m", "property": "effective masses", "method": {"name": "r²SCAN+U without spin–orbit coupling or phonons, as the bare bands' conductivity masses, averaged over each edge's carriers at 300 K", "program": "The DFT code and BoltzTraP2 26.3.1"}, "notes": ["A carrier's mass is the harmonic mean over directions.", "The distance to the next band is the least at one k-point, among the states within 0.1 eV of the edge.", "The masses are averaged over magnetic domains.", "The moments are held in their order, which a real crystal may have lost at 300 K. Another order, even of nearly the same energy, can halve or double a heavy mass.", "Values are capped at 50 mₑ. A heavier mass is only rough, and the interpolation's noise can make it far too light.", "These masses can depend strongly on the U, and with the same U two codes differed by a quarter in one of our tests. Real carriers in such a crystal may hop as small polarons, which are left out.", "The remaining notes are on the crystal's structure and ground state.", "In our tests on oxides, the gap in r²SCAN with a U missed measured ones by 0.5 eV on average, and was about as often too wide as too narrow.", "r²SCAN+U can choose the wrong magnetic order, or give one to a crystal that really has none."], "caution": "Some of these results are doubtful; see the notes after them.", "structure": {"cell": {"a": 8.275, "b": 5.476, "c": 7.268, "beta": 88.72}, "sites": [["Ag", "2a", 0, 0, 0], ["Fe", "2c", 0, 0, 0.5], ["Se", "4i", 0.3614, 0, 0.2785], ["O", "4i", 0.2358, 0, 0.4581], ["O", "4i", 0.28, 0, 0.0791], ["O", "8j", 0.0206, 0.2546, 0.7022]], "relaxed_in": "r²SCAN+U (U = 2.5 eV on Fe)", "starting_structure": "a calculated one, made by putting other elements into a structure from the Materials Project or the Crystallography Open Database and relaxing it with the learned potential PET-OMat"}, "values": {"electron_mass_mₑ": 9.5, "electron_masses_by_direction_mₑ": {"along a": 4.6, "along b": 10, "along c": "over 50"}, "electron_density_of_states_mass_mₑ": 12, "effective_density_of_conduction_states_at_300_K_per_cm3": 9.9e+20, "distance_to_the_next_conduction_band_of_its_spin_eV": 0.12, "hole_mass_mₑ": 7.7, "hole_masses_by_direction_mₑ": {"at 11° from c": 5.1, "along b": 8.5, "at 11° from the normal to the bc plane": 13}, "hole_density_of_states_mass_mₑ": 11, "effective_density_of_valence_states_at_300_K_per_cm3": 8.9e+20, "distance_to_the_next_valence_band_of_its_spin_eV": 0.01}, "ground_state": {"method": "r²SCAN+U", "program": "dft", "energy_above_hull_meV_per_atom": 0, "magnetic_order": "antiferromagnetic"}, "notes_on_the_results": {"notes": ["Electrons: 4.64 mₑ along a, 10.4 along b and 170 along c, with a harmonic mean of 9.45. Their density-of-states mass, with all bands and valleys, is 11.6 mₑ. At the edge's own wavevector, the next band of its spin lies 0.22 eV higher. Among the states within 0.1 eV of the edge, that vertical distance falls to about 0.12 eV.", "The gap of these bands, 1.33 eV, is well under HSE06's, 2.47, but HSE06 can overstate the gaps of such compounds, so either may be the nearer.", "The magnetic cell is twice as large as the crystal's primitive cell. That folds the bands, so the next band can be the same one, brought from another wavevector."], "on_the_method": {"known_error": "We have no test on magnets or on bands as narrow as its electrons' and holes', whose masses depend strongly on the functional and the U, and whose real carriers often hop as small polarons."}}, "run_times": {"this_property": ["r²SCAN+U single point with band energies, 6 runs (24 atoms, 128 k-points, spin-polarised): from 28 s (bands at 1 k-point) to 1.8 min (bands at 320 k-points) on 16 vCPUs (AMD EPYC), summing to 6.3 min.", "BoltzTraP2, band interpolation and Boltzmann transport (24 atoms, 14 bands, 426 irreducible k-points): 9 s on 4 vCPUs (AMD EPYC).", "Together these used 1.7 vCPU-hours."]}}